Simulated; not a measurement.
{"formula": "Ba3Nb2MoO9", "space_group": "P-3m1", "property": "a calculation that gave no result", "of": {"calculation": "magnetocrystalline anisotropy", "settings": {"functional": "r2SCAN", "self-consistent": false}}, "method": {"name": "magnetocrystalline anisotropy, for the crystal as relaxed in r²SCAN+U (U = 2.7 eV on Mo)", "program": "dft"}, "notes": ["The remaining notes are on the crystal's structure and ground state.", "r²SCAN+U can choose the wrong magnetic order, or give one to a crystal that really has none."], "caution": "The crystal's structure or ground state is in some doubt; see the notes after the results.", "structure": {"cell": {"a": 5.81, "c": 7.125}, "sites": [["Ba", "1a", 0, 0, 0], ["Ba", "2d", "1/3", "2/3", 0.3366], ["Nb", "2d", "1/3", "2/3", 0.8311], ["Mo", "1b", 0, 0, 0.5], ["O", "3e", 0.5, 0, 0], ["O", "6i", 0.1707, 0.8293, 0.6736]], "relaxed_in": "r²SCAN+U (U = 2.7 eV on Mo)", "starting_structure": "a calculated one from the Alexandria database"}, "ground_state": {"method": "r²SCAN+U", "program": "dft", "energy_above_hull_meV_per_atom": 25, "magnetic_order": "ferromagnetic"}, "notes_on_the_results": {"notes": ["The anisotropy is not settled, since the spins' response to spin–orbit coupling could not be solved.", "The remaining notes are on the crystal's structure and ground state.", "The lowest calculated mixture of competing phases rests on the fitted energy of Mo, with which that metal's compounds are usually off by 0.1 eV for each of its atoms, and seldom by over 0.3. Alloys and other metal-rich compounds of Mo are left out in r²SCAN+U, and one of them might lower the mixture.", "The Mo ions lie on a symmetry axis and, by a rough count from the net moment, may have their d level partly filled. Uniform strains that split it led to no clearly lower state, but no run started from a Jahn–Teller distortion that alternates from ion to ion. So r²SCAN+U could have missed a gap that needs such a distortion, or an order of the orbitals or charges.", "The ground state's Fermi level lies about 0.7 eV above a gap of about 0.9 eV, with 1 electron between them for every 15 atoms.", "The crystal comes out as a metal with its U, which suits insulators: a U favours moments, and an order of charges or orbitals that would open a gap can be missed."]}, "run_times": {"this_calculation": ["r²SCAN single point with force-theorem magnetic anisotropy, stopped by an error (15 atoms, 243 k-points, spin-polarised): 31 s on 16 vCPUs (AMD EPYC)."]}}